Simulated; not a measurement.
{"material": "amorphous SiO₂/largely crystalline HfO₂ with an oxide layer of 75% Ti and 25% Te", "family": "dipole layers between amorphous silica and largely crystalline hafnia", "design": {"dopant": "Ti", "codopant": "Te", "share": 25}, "added_cations_1e14_per_cm2": {"Te": 1.81, "Ti": 5.44}, "method": "Learned potentials made this structure. NEP89 quenched the two films, and PET-MAD relaxed them, and then, with every mass set to 25 u, melted the middle of the stack at 5000 K, held it at 3200 K for 4.5 ps, cooled it to 1400 K in 9 ps and then to 100 K, and relaxed it. r²SCAN at 500 eV (PAW, Γ point, dipole correction) then relaxed it for up to 12 steps, towards 0.12 eV/Å. Atoms tagged 0 stayed where the potentials put them, and those tagged 2 moved as one body. The undoped stacks' and crystalline oxides' values were calculated beforehand in the DFT code, with the same PAW files. A threshold shift is the vacuum step of a blank, which is the same stack with a layer of HfO₂, less this stack's.", "check_against_measurements": "This method missed its check: for six elements, differences between mean shifts were 0.32 V off, where 0.25 was allowed and predicting no change gives 0.44. That supports a large change's direction, and not its size. The other quantities are unchecked. No measured shift was compared for Te. Measured with Ti alone, in other stacks: about +0.25 V for 1 nm of its oxide (Maeng et al., Applied Physics Letters 96, 082905, 2010).", "limits": "There is no silicon channel, gate metal or fixed charge, and the layer was put at the interface by hand. The potentials have no explicit long-range electrostatics. PET-MAD's energies favour large dipoles more than r²SCAN's do, so it probably exaggerates differences between layers. The slab's free faces can set its gap. The melt's height is fixed by an assumed volume for each oxide, which the added thickness mostly repeats.", "note": "This is one small glass. Its step scatters from glass to glass by 0.6 to 1.2 V, depending on the layer, so only the mean of many is a prediction. A state's shares are as the DFT code divides it among the atoms, and another division would give other shares.", "zero_of_the_shifts": "The blank only adds HfO₂ to HfO₂, which should shift nothing, yet its vacuum step lies 0.26 ± 0.05 V from that of the stack with no layer, for an unknown cause. So the zero of these shifts is unsure by about that much, and those from the blank were mostly more negative than the measured ones.", "threshold_shift_of_all_cells_V": {"mean": -0.373, "standard_error": 0.063, "cells": 126, "mean_from_the_stack_with_no_layer": -0.104}, "r2SCAN": {"vacuum_step_hafnia_less_silica_eV": -0.034, "slab_gap_eV": 2.499, "highest_filled_state_shares": {"Si": 0.0, "O": 0.95, "Hf": 0.04, "Ti": 0.01, "Te": 0.0}, "lowest_empty_state_shares": {"Si": 0.03, "O": 0.22, "Hf": 0.0, "Ti": 0.76, "Te": 0.0}, "threshold_shift_V": -1.362, "largest_force_left_eV_per_angstrom": 0.054, "dopants": {"Te": {"effective_coordination_number": 3.12, "oxygen_bond_angstrom": 1.899, "share_of_its_oxygens_on_Si": 0.67, "share_of_its_oxygens_on_Hf": 0.17}, "Ti": {"effective_coordination_number": 4.49, "oxygen_bond_angstrom": 1.874, "share_of_its_oxygens_on_Si": 0.32, "share_of_its_oxygens_on_Hf": 0.6}}, "Si_O_Si_bridges": 39, "oxygens_on_one_Si": 18, "O_O_bonds": 0}, "structure_from_the_learned_potentials": {"cell_angstrom": [10.5, 10.5, 29.0], "elements": "Si O O Si O O O O O O O O O O Si O O O O Si O Si O Si O O O Si O O Si O Si Si O O O O O Si O O Si Si Si Si Si O O O O O O Si Si O O O Si Si Si Si O O O O O O Si Si O O O O Hf O O Hf Hf O O Hf O O O O O Hf Hf O O Hf Hf O O Hf O O O O O Hf O O O Hf Hf Hf O O Hf O O O Hf O O O O O O O O Hf O Hf Hf Hf Hf O O O O O O O O Hf Hf Hf Hf O O O Ti O O O O Ti O Te O O Ti O O Ti O O Ti O Ti O O O Te O", "tags": "100111110011010010000000101011011001100100010100000110010011110011111001221221222221111112221121211121212221121212221122112211212111221212221111111111111111111111111111", "positions_angstrom": [[5.02, 5.166, 9.665], [6.033, 1.217, 6.178], [3.886, 8.082, 8.494], [5.592, 5.861, 13.742], [1.191, 0.941, 11.723], [2.874, 4.964, 15.327], [0.008, 0.898, 9.256], [6.262, 4.204, 10.157], [4.447, 2.524, 7.904], [1.002, 2.716, 5.141], [3.096, 2.618, 14.108], [8.898, 1.47, 12.275], [8.086, 0.843, 7.863], [1.57, 7.931, 9.722], [3.244, 1.565, 8.434], [6.092, 9.52, 7.71], [0.863, 4.501, 18.27], [9.304, 9.105, 7.912], [6.905, 5.936, 5.906], [1.547, 9.244, 5.744], [5.449, 5.414, 8.156], [9.769, 4.477, 8.373], [0.288, 3.91, 7.273], [2.596, 6.413, 5.868], [6.637, 0.139, 12.171], [10.462, 9.365, 5.465], [8.494, 10.173, 10.258], [6.982, 0.121, 6.88], [5.202, 4.39, 14.261], [3.461, 4.834, 9.931], [2.14, 1.703, 5.756], [7.027, 8.18, 11.805], [3.714, 7.896, 13.3], [4.805, 9.402, 8.681], [7.857, 9.764, 5.812], [8.739, 3.427, 9.027], [1.291, 6.113, 11.602], [8.753, 5.523, 7.683], [1.642, 5.239, 5.27], [7.687, 3.389, 10.267], [5.622, 3.816, 6.005], [9.032, 7.354, 5.849], [8.516, 5.862, 6.119], [7.831, 0.742, 11.29], [4.952, 2.414, 6.354], [0.032, 9.141, 13.508], [9.152, 8.893, 6.277], [4.192, 6.049, 5.848], [2.104, 0.169, 5.204], [2.278, 7.878, 5.162], [9.487, 4.816, 5.258], [2.618, 1.754, 9.863], [0.107, 8.588, 11.94], [5.515, 5.344, 6.521], [2.284, 7.912, 8.245], [5.235, 9.473, 10.258], [2.138, 6.531, 7.422], [2.01, 1.713, 7.392], [9.166, 0.014, 8.804], [1.352, 7.732, 11.339], [1.043, 1.648, 10.308], [3.912, 3.715, 15.052], [3.814, 0.082, 8.272], [1.738, 9.137, 7.348], [0.792, 3.23, 10.652], [9.032, 9.7, 13.779], [5.484, 6.559, 10.437], [2.564, 8.271, 12.244], [5.832, 9.31, 11.761], [0.465, 4.179, 5.683], [3.65, 2.209, 5.406], [4.791, 9.078, 12.958], [7.236, 10.033, 23.793], [1.988, 3.022, 23.81], [7.348, 8.256, 19.733], [1.989, 10.026, 23.798], [4.432, 6.519, 23.859], [2.126, 8.207, 19.627], [5.861, 3.022, 22.319], [9.676, 3.026, 23.856], [7.236, 3.029, 23.786], [0.616, 10.027, 22.326], [9.678, 6.529, 23.85], [1.04, 10.326, 14.066], [0.847, 10.089, 20.174], [7.091, 9.574, 15.798], [6.065, 4.782, 18.338], [4.77, 3.102, 18.347], [7.489, 4.736, 19.709], [1.988, 6.529, 23.809], [4.432, 3.016, 23.854], [0.618, 3.028, 22.335], [2.245, 4.743, 19.758], [8.581, 6.633, 19.616], [10.001, 4.776, 22.041], [5.592, 8.282, 16.09], [2.025, 8.274, 21.847], [4.504, 9.816, 16.742], [8.633, 2.986, 20.112], [8.67, 9.791, 19.542], [7.273, 8.276, 21.842], [10.061, 2.936, 18.699], [9.999, 8.278, 22.035], [1.093, 6.628, 16.724], [2.027, 4.779, 21.854], [8.531, 8.277, 23.424], [3.28, 1.269, 23.432], [7.431, 1.265, 19.681], [3.415, 7.912, 14.902], [7.274, 4.784, 21.837], [2.284, 1.235, 19.737], [4.431, 10.019, 23.857], [8.875, 4.551, 18.153], [9.677, 10.027, 23.849], [8.527, 1.277, 23.421], [7.271, 1.277, 21.835], [8.893, 1.314, 18.197], [3.378, 3.036, 19.951], [10.0, 1.28, 22.037], [4.745, 1.27, 22.035], [6.127, 10.043, 20.125], [0.035, 2.955, 13.771], [4.75, 4.773, 22.044], [3.28, 8.269, 23.432], [6.133, 2.99, 20.16], [4.756, 6.426, 18.655], [8.528, 4.776, 23.424], [10.134, 6.158, 18.315], [5.862, 10.022, 22.324], [0.867, 2.954, 20.265], [6.126, 6.542, 20.245], [6.807, 5.51, 12.669], [2.024, 1.281, 21.847], [4.748, 8.27, 22.041], [3.523, 4.838, 18.193], [7.238, 6.528, 23.803], [3.377, 9.86, 19.646], [0.619, 6.527, 22.332], [5.867, 6.523, 22.329], [3.283, 4.77, 23.437], [1.488, 1.637, 13.519], [4.772, 6.449, 16.58], [6.084, 1.33, 18.2], [6.197, 7.071, 14.577], [8.511, 10.46, 15.353], [0.273, 7.89, 14.486], [8.489, 3.985, 11.516], [6.08, 8.131, 18.13], [0.496, 8.524, 18.255], [10.187, 10.278, 18.52], [4.294, 6.431, 12.917], [7.27, 6.446, 11.129], [0.805, 6.477, 20.063], [3.354, 6.53, 20.155], [4.774, 10.421, 18.371], [3.611, 1.34, 18.212], [0.863, 1.28, 18.268], [10.471, 8.074, 16.303], [8.312, 1.748, 14.946], [3.117, 7.632, 17.94], [1.589, 4.838, 10.375], [9.079, 7.21, 16.87], [2.931, 6.539, 16.237], [0.244, 5.364, 9.316], [9.878, 9.948, 16.534], [4.505, 3.056, 16.366], [8.666, 2.976, 13.484], [7.155, 1.882, 10.376]]}, "structure_after_r2SCAN": {"cell_angstrom": [10.5, 10.5, 29.0], "elements": "Si O O Si O O O O O O O O O O Si O O O O Si O Si O Si O O O Si O O Si O Si Si O O O O O Si O O Si Si Si Si Si O O O O O O Si Si O O O Si Si Si Si O O O O O O Si Si O O O O Hf O O Hf Hf O O Hf O O O O O Hf Hf O O Hf Hf O O Hf O O O O O Hf O O O Hf Hf Hf O O Hf O O O Hf O O O O O O O O Hf O Hf Hf Hf Hf O O O O O O O O Hf Hf Hf Hf O O O Ti O O O O Ti O Te O O Ti O O Ti O O Ti O Ti O O O Te O", "tags": "100111110011010010000000101011011001100100010100000110010011110011111001221221222221111112221121211121212221121212221122112211212111221212221111111111111111111111111111", "positions_angstrom": [[5.013, 5.04, 9.645], [6.033, 1.217, 6.178], [3.886, 8.082, 8.494], [5.328, 5.513, 13.769], [1.125, 0.78, 11.686], [2.53, 4.599, 15.263], [-0.022, 0.873, 9.246], [6.245, 4.049, 10.092], [4.447, 2.524, 7.904], [1.002, 2.716, 5.141], [2.873, 2.273, 14.063], [8.823, 1.243, 12.36], [8.086, 0.843, 7.863], [1.534, 7.891, 9.709], [3.244, 1.565, 8.434], [6.092, 9.52, 7.71], [0.311, 3.899, 18.28], [9.304, 9.105, 7.912], [6.905, 5.936, 5.906], [1.547, 9.244, 5.744], [5.449, 5.414, 8.156], [9.769, 4.477, 8.373], [0.288, 3.91, 7.273], [2.596, 6.413, 5.868], [6.566, -0.029, 12.159], [10.462, 9.365, 5.465], [8.48, 10.061, 10.246], [6.982, 0.121, 6.88], [4.9, 4.044, 14.261], [3.452, 4.693, 9.881], [2.14, 1.703, 5.756], [6.976, 7.992, 11.85], [3.594, 7.668, 13.27], [4.805, 9.402, 8.681], [7.857, 9.764, 5.812], [8.753, 3.431, 9.064], [1.296, 6.011, 11.59], [8.753, 5.523, 7.683], [1.642, 5.239, 5.27], [7.688, 3.273, 10.296], [5.622, 3.816, 6.005], [9.032, 7.354, 5.849], [8.516, 5.862, 6.119], [7.78, 0.58, 11.304], [4.952, 2.414, 6.354], [-0.197, 8.817, 13.56], [9.152, 8.893, 6.277], [4.192, 6.049, 5.848], [2.104, 0.169, 5.204], [2.278, 7.878, 5.162], [9.487, 4.816, 5.258], [2.588, 1.733, 9.857], [-0.018, 8.359, 11.964], [5.515, 5.344, 6.521], [2.284, 7.912, 8.245], [5.237, 9.363, 10.256], [2.138, 6.531, 7.422], [2.01, 1.713, 7.392], [9.144, -0.009, 8.815], [1.284, 7.633, 11.319], [1.018, 1.584, 10.321], [3.609, 3.367, 15.062], [3.814, 0.082, 8.272], [1.738, 9.137, 7.348], [0.74, 3.148, 10.704], [8.769, 9.301, 13.823], [5.458, 6.39, 10.486], [2.503, 8.179, 12.201], [5.779, 9.12, 11.778], [0.465, 4.179, 5.683], [3.65, 2.209, 5.406], [4.746, 8.797, 12.962], [6.624, 9.4, 23.824], [1.376, 2.389, 23.841], [6.813, 7.631, 19.81], [1.376, 9.393, 23.829], [3.819, 5.886, 23.89], [1.55, 7.588, 19.66], [5.248, 2.389, 22.35], [9.063, 2.392, 23.887], [6.623, 2.396, 23.817], [0.003, 9.394, 22.357], [9.065, 5.896, 23.881], [0.772, 10.036, 14.065], [0.241, 9.46, 20.184], [6.676, 9.232, 15.769], [5.531, 4.196, 18.349], [4.221, 2.513, 18.396], [6.919, 4.137, 19.735], [1.376, 5.896, 23.84], [3.819, 2.384, 23.885], [0.005, 2.395, 22.366], [1.68, 4.139, 19.79], [8.036, 6.037, 19.599], [9.388, 4.143, 22.072], [5.285, 7.817, 16.189], [1.412, 7.641, 21.878], [4.058, 9.224, 16.839], [8.046, 2.366, 20.115], [8.088, 9.191, 19.588], [6.66, 7.643, 21.872], [9.482, 2.332, 18.716], [9.386, 7.645, 22.066], [0.647, 6.068, 16.674], [1.415, 4.146, 21.884], [7.918, 7.644, 23.454], [2.668, 0.636, 23.463], [6.863, 0.644, 19.715], [3.18, 7.605, 14.839], [6.662, 4.151, 21.868], [1.696, 0.648, 19.773], [3.819, 9.386, 23.888], [8.318, 3.957, 18.18], [9.065, 9.394, 23.88], [7.915, 0.644, 23.452], [6.659, 0.644, 21.866], [8.329, 0.682, 18.212], [2.794, 2.419, 19.996], [9.387, 0.647, 22.068], [4.132, 0.637, 22.066], [5.525, 9.42, 20.138], [-0.148, 2.709, 13.899], [4.137, 4.14, 22.075], [2.668, 7.636, 23.463], [5.546, 2.388, 20.175], [4.201, 5.826, 18.652], [7.915, 4.143, 23.455], [9.589, 5.556, 18.304], [5.249, 9.39, 22.355], [0.272, 2.34, 20.283], [5.55, 5.927, 20.267], [6.582, 5.233, 12.713], [1.412, 0.648, 21.878], [4.135, 7.637, 22.072], [3.007, 4.229, 18.269], [6.625, 5.895, 23.834], [2.77, 9.282, 19.698], [0.006, 5.894, 22.363], [5.254, 5.89, 22.36], [2.671, 4.137, 23.468], [1.249, 1.343, 13.543], [4.264, 6.005, 16.578], [5.526, 0.727, 18.242], [5.945, 6.64, 14.696], [8.166, 10.047, 15.385], [0.068, 7.538, 14.496], [8.407, 3.802, 11.612], [5.688, 7.477, 18.145], [-0.111, 7.857, 18.281], [9.618, 9.663, 18.564], [4.113, 6.176, 12.885], [7.188, 6.226, 11.271], [0.235, 5.859, 20.07], [2.784, 5.945, 20.162], [4.198, 9.856, 18.47], [3.037, 0.764, 18.224], [0.292, 0.663, 18.295], [10.007, 7.481, 16.296], [8.179, 1.386, 15.016], [2.574, 7.086, 17.955], [1.595, 4.727, 10.392], [8.607, 6.549, 16.731], [2.485, 6.217, 16.119], [0.274, 5.314, 9.321], [9.431, 9.364, 16.554], [4.107, 2.638, 16.377], [8.499, 2.67, 13.631], [7.183, 1.748, 10.369]]}, "run_times": ["melt and quench of 2 cells with the learned potential PET-MAD, 64 runs (168 atoms): 2,744 to 5,994 s each on 4 vCPUs (AMD EPYC, Intel Xeon).", "r²SCAN relaxation, 128 runs (168 atoms): 97 to 1,153 s each on 16 vCPUs (AMD EPYC, Intel Xeon).", "HSE06 single point, 4 runs (168 atoms): 422 to 689 s each on 16 vCPUs (AMD EPYC, Intel Xeon)."]}